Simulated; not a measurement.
{"formula": "LaMoO4Br", "space_group": "Pc", "property": "piezoelectric response", "method": {"name": "r²SCAN, from the Berry phases and stresses of strained cells, the Born charges and the vibrations at Γ, at 0 K", "program": "dft", "known_error": "In our tests of r²SCAN on three crystals like wurtzite, d₃₃ was 2 to 20% from the measured one, and a soft crystal's coefficients, or those whose electrons' and atoms' parts largely cancel, can be much further off."}, "notes": ["The coefficients are the independent ones of one domain, in Voigt's notation, with x along a and y in the plane of a and b. e is for a held strain, and d for a free crystal. Both change sign in the inverted crystal.", "The remaining notes are on the crystal's structure and ground state.", "The gap in r²SCAN is typically 20 to 30% too narrow, by our tests."], "values": {"largest_longitudinal_e_C_per_m2": 1.29, "largest_longitudinal_d_pC_per_N": 19.3, "largest_shear_d_pC_per_N": 23.1, "size_of_hydrostatic_d_pC_per_N": 2.6, "largest_longitudinal_g_mV_m_per_N": 143, "largest_thickness_coupling_k2_percent": 11.5, "largest_shear_thickness_coupling_k2_percent": 8.4, "largest_clamped_film_e31f_C_per_m2": 0.75, "largest_harvesting_figure_GPa": 4.5, "e_C_per_m2": {"e11": 0.0, "e12": -0.01, "e13": 0.0, "e15": -0.05, "e24": -0.02, "e26": -0.01, "e31": -0.22, "e32": -0.01, "e33": 1.29, "e35": 0.0}, "d_pC_per_N": {"d11": 0.0, "d12": -0.2, "d13": 0.1, "d15": -2.0, "d24": -0.4, "d26": -0.5, "d31": -6.2, "d32": -10.5, "d33": 19.3, "d35": -0.2}, "elastic_constants_GPa": {"C11": 133, "C12": 30.1, "C13": 47.4, "C22": 101, "C23": 63.9, "C33": 116, "C44": 54.2, "C55": 25.5, "C66": 17.8, "C15": 0.0, "C25": -0.3, "C35": 0.0, "C46": 0.0}}, "structure": {"cell": {"a": 9.854, "b": 5.863, "c": 8.11, "beta": 90.06}, "sites": [["La", "2a", 0, 0.0457, 0], ["La", "2a", 0.4366, 0.4533, 0.2489], ["Mo", "2a", 0.5788, 0.0029, 0.0353], ["Mo", "2a", 0.8578, 0.4933, 0.7851], ["O", "2a", 0.4915, 0.2673, 0.52], ["O", "2a", 0.4952, 0.261, 0.9701], ["O", "2a", 0.5677, 0.0612, 0.2484], ["O", "2a", 0.6839, 0.491, 0.7425], ["O", "2a", 0.7527, 0.0147, 0.4951], ["O", "2a", 0.8683, 0.4372, 0.9985], ["O", "2a", 0.9411, 0.2327, 0.2703], ["O", "2a", 0.9456, 0.239, 0.7211], ["Br", "2a", 0.1903, 0.4985, 0.9974], ["Br", "2a", 0.2462, 0.0009, 0.2475]], "relaxed_in": "r²SCAN", "starting_structure": "a calculated one from the Materials Project"}, "ground_state": {"method": "r²SCAN", "program": "dft", "energy_above_hull_meV_per_atom": 0, "magnetic_order": "none"}, "notes_on_the_results": {"notes": ["The longitudinal e is largest in size along c, at +1.29 C/m². Of that, −0.23 comes from the electrons with the atoms held, and +1.52 from the atoms' shifts, to which the vibration at 769 cm⁻¹ (89% O and 11% Mo, by kinetic energy) gives +0.78.", "A plate's most nearly longitudinal thickness vibration has a coupling k² of up to 11.5%, with the plate's normal along c. Along it, the static permittivity with the cell held is 12.3, and the stiffness against stretching is 116 GPa. A shear thickness vibration's k² is up to 8.4%, with the normal along (x, y, z) = (0.39, 0.46, 0.80). Its motion is along (x, y, z) = (0.53, 0.63, −0.57), with an e of 0.52 C/m² in size and a stiffness at zero field of 24.6 GPa. The static permittivity along that normal is 13.5.", "In a film that its substrate holds in the plane, the transverse coefficient e₃₁,f, which is the charge on its faces for a stretch in the plane, is up to 0.75 C/m² in size, with the film's normal along c. With that normal, e₃₁,f is −0.75 C/m² for a stretch along (x, y, z) = (1.00, 0.00, 0.00), against −0.72 for one across that. Of the −0.75, +0.25 comes from the electrons with the atoms held, and −1.00 from the atoms' shifts. The harvesting figure e₃₁,f²/ε is up to 4.5 GPa, with the normal along c, where the film's relative permittivity is 13.9.", "In size, the largest longitudinal d is 19.3 pC/N, along c. The largest voltage coefficient g of a plate with electrodes on its faces, which is d over the free crystal's permittivity, both along its normal, is 143 mV m/N, along c. The largest shear coefficient of any cut is 23.1 pC/N in size, with the field along (x, y, z) = (0.00, 0.58, 0.82), and the shear in a plane that contains the field. The hydrostatic coefficient, which is the polarisation that an equal pressure on all sides gives, is 2.6 pC/N in size."]}, "run_times": {"this_property": ["r²SCAN DFPT Γ-point phonons, permittivity and Born charges with their ground state (28 atoms, 36 k-points, further k-points of its own for the field's response): 3.2 min on 16 vCPUs (Intel Xeon).", "r²SCAN single point with Berry-phase polarisation, 9 runs (28 atoms, 45 k-points): 13 to 26 s each on 16 vCPUs, summing to 2.8 min.", "Together these used 95 vCPU-minutes."]}}